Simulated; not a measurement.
{"material": "amorphous As₂₈S₅₁Se₂₁", "family": "infrared chalcogenide glasses", "design": {"base": "S", "second": "Se", "second_percent": 21, "third": "As", "third_percent": 28, "fourth": null, "fourth_percent": 0}, "nominal_atomic_percent": {"As": 28.0, "S": 51.0, "Se": 21.0}, "method": "A learned potential (a NEP) cooled 6 melts of about 100 atoms (starting temperature 1200 K) at 0.7 K/ps, under 0.3 GPa, and another, PET-MAD, annealed them. r²SCAN+rVV10 then relaxed each glass's atoms and volume at 0 K. The melts were cooled under a load, which was chosen to bring six trial glasses near their measured densities. So fast a quench leaves more disorder than a real glass has, and the composition may really crystallise or unmix. VASP then calculated the cells in r²SCAN+rVV10 at one k-point, without spin. A cell counts as relaxed if no force is over 0.15 eV/Å. A learned potential proposes how the ions follow a strain or a field, and directions in which it slides are pinned. That can leave one cell's modulus a fifth too high. The moduli are Voigt's averages, an upper bound. Neighbours are counted within 0.4 Å of the sum of their covalent radii but not across four-membered rings, and their means are over the atoms. The mean bond length averages each kind of bond's median. The formation energy is from the elements' crystals and molecules, whose runs had their own cutoff and k-meshes, with no correction. The electrons' responses are plain r²SCAN's. The spectrum is of independent electrons on a finer mesh, with the empty bands raised by HSE06's shift. Tauc's line is fitted where α is 100,000 to 400,000 per cm. The index is at 1550 nm, from that spectrum alone. The index leaves out the defects' absorption, below the Tauc gap or under 0.25 eV in r²SCAN. A nearly gapless cell's index can be a fifth from the others'.", "check_against_measurements": {"summary": "Against measurements on chalcogenide films and glasses, this method's mean error, and its root-mean-square error in a change, were: density 3% low and 4% (32 cases, and 1 with no value); Young's modulus 14% low and 20% (32 cases); index 7% high and 11% (18 cases); dielectric constant κ 4% high and 24% (8 cases, and 2 with no value); Tauc gap 22% low and 29% (27 cases). Over amorphous materials of all sorts, they were 1% high and 2% for 50 bond lengths, and 1% high and 13% for 53 coordination numbers. Between like materials the Tauc gap did no better than predicting no change. There were too few cases to judge dielectric constant κ. No formation energy or thermal conductivity was compared.", "properties": {"density": {"bar": "met", "least_change_taken_as_resolved": "10%"}, "Young's modulus": {"bar": "missed, with an error in a change of 20%, against a bar of 13% and 44% for predicting no change", "least_change_taken_as_resolved": "22%"}, "refractive index": {"bar": "missed, with an error in a change of 11%, against a bar of 3.5% and 22% for predicting no change", "least_change_taken_as_resolved": "13%"}, "mean bond length": {"bar": "missed, with an error in a change of 2.7% among films, against a bar of 2% and 22% for predicting no change", "least_change_taken_as_resolved": "4%"}, "mean coordination number": {"bar": "missed, with an error in a change of 13% (15% among films), against a bar of 10% and 69% for predicting no change", "least_change_taken_as_resolved": "17%"}}, "failed": {"Tauc gap, between like materials": "an error in a change of 29%, against a bar of 9% and 24% for predicting no change"}}, "remarks": ["Tauc's line is fitted to the cells' mean r²SCAN spectrum of independent electrons, raised by that much, where α is 100,000 to 400,000 cm⁻¹."], "density_g_per_cm3": {"mean": 3.246, "standard_error": 0.01, "cells": 6}, "youngs_modulus_gpa": {"mean": 13.563, "standard_error": 0.494, "cells": 6}, "refractive_index": {"mean": 2.445, "standard_error": 0.007, "cells": 4}, "static_dielectric_constant": {"mean": 7.797, "standard_error": 0.218, "cells": 4}, "tauc_gap_ev": {"mean": 1.959, "standard_error": 0.044, "cells": 4}, "mean_coordination": {"mean": 2.28, "standard_error": 0.0, "cells": 6}, "mean_bond_length_angstrom": {"mean": 2.277, "standard_error": 0.001, "cells": 6}, "formation_energy_ev_per_atom": {"mean": -0.007, "standard_error": 0.002, "cells": 6}, "reuss_lower_bound_on_youngs_modulus_gpa": 10.847, "neighbours": {"As": {"S": {"number": 2.179, "median_distance_angstrom": 2.282}, "Se": {"number": 0.827, "median_distance_angstrom": 2.433}}, "S": {"As": {"number": 1.196, "median_distance_angstrom": 2.282}, "S": {"number": 0.516, "median_distance_angstrom": 2.043}, "Se": {"number": 0.281, "median_distance_angstrom": 2.208}}, "Se": {"As": {"number": 1.103, "median_distance_angstrom": 2.433}, "S": {"number": 0.683, "median_distance_angstrom": 2.208}, "Se": {"number": 0.222, "median_distance_angstrom": 2.361}}}, "spectrum": {"note": "Near and below the gap it includes the defect states that so fast a quench leaves.", "photon_energy_ev": [1.0, 1.5, 2.0, 2.5, 3.0, 3.5, 4.0, 4.5, 5.0], "epsilon_2": [0.0, 0.015, 0.173, 1.197, 3.443, 5.453, 6.656, 7.316, 7.387]}, "notes_on_the_results": {"remarks": ["HSE06's highest filled and lowest empty levels at Γ, which may be a defect's, lie 2.12, 1.51, 2.29, 2.19 eV apart in the cells. It puts the six levels on each side of the gap 0.62 eV further apart, on average, than r²SCAN does.", "The cells' own indices are 2.444, 2.457, 2.452, 2.427, and those cells' mean density is 3.236 g/cm³."]}, "run_times": ["melt and quench on a learned NEP in LAMMPS, and an anneal on PET-MAD-S 1.6, 6 runs (100 atoms): 745 to 1,797 s each on 4 vCPUs (AMD EPYC, Intel Xeon).", "r²SCAN+rVV10 relaxation in VASP, 6 runs (100 atoms): 344 to 1,514 s each on 16 vCPUs (AMD EPYC, Intel Xeon).", "r²SCAN response to a field in VASP, 4 runs (100 atoms): 1,108 to 1,727 s each on 16 vCPUs (AMD EPYC, Intel Xeon).", "r²SCAN+rVV10 force constants in VASP, 4 runs (100 atoms): 420 to 669 s each on 16 vCPUs (AMD EPYC, Intel Xeon).", "r²SCAN+rVV10 elastic constants in VASP, 6 runs (100 atoms): 699 to 1,729 s each on 16 vCPUs (AMD EPYC, Intel Xeon).", "HSE06 levels in VASP, 4 runs (100 atoms): 163 to 240 s each on 16 vCPUs (AMD EPYC, Intel Xeon).", "r²SCAN optical spectrum in VASP, 4 runs (100 atoms): 508 to 1,405 s each on 16 vCPUs (AMD EPYC, Intel Xeon)."]}